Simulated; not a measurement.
{"material": "MoNi₃ on 6H-SiC(000-1)", "family": "contacts to silicon carbide", "design": {"semiconductor": "6H-SiC", "face": "(000-1)", "contact": "MoNi3"}, "name": "MoNi₃ on 6H-SiC(000-1)", "semiconductor": "6H-SiC", "semiconductor_face": "(000-1)", "contact": "MoNi3", "contact_structure": "relaxed from COD 1522820", "contact_space_group": "Pmmn", "spin": "none, so any magnetic order is left out", "terminating_element": null, "segregated_element": null, "method": "Periodic cells of alternating semiconductor and contact, each with two interfaces and its own orientation of the contact, which takes the strain. The learned potential PET-MAD chose each cell's endings and arrangement. Our DFT code then relaxed all but the semiconductor's middle in r²SCAN (PAW, 480 eV). A barrier joins r²SCAN's Fermi level to the bulk's HSE06 band edges through the electrostatic potential in that middle, with spin–orbit coupling in the valence edge. It is the named face's, and the interface energy is the mean of that face's and the opposite one's. The interface energy is against the bulk semiconductor and the strained contact, whose strain energy is the learned potential's, at the chemical potentials given, which are in the middle of any range that is left free, and against the pure element for any added atoms. That with no reservoir has each cell at the potentials that favour it least, of those that the two crystals allow. A relaxation has settled once its forces are under 0.12 eV/Å and the next step promises under 0.03 eV, or once they are under 0.35 eV/Å and two steps have gained under 0.03 eV.", "check_against_measurements": {"summary": "This method failed its comparison with measurements on such contacts. Against 8 published barriers of cleanly laid or reacted contacts on bare 6H-SiC, it was 0.39 eV off (root mean square), and 0.18 eV too high on average. Seven more, on oxygen-covered 3C-SiC, were 0.71 eV too low. Over all 15, the difference between two contacts was 0.51 eV off, which is worse than the 0.41 eV of predicting none, and had the right sign in only 12 of 23 pairs that differ by 0.2 eV or more. Most compounds, and interface energies, are unchecked. The calculated gaps are 0.11 to 0.14 eV under the measured ones in Hara's thesis (Kyoto University). So these values are this method's, and aren't known to be a real contact's.", "properties": {}}, "notes": ["on this polar face the barrier is rough, as the potential's slope in the semiconductor's middle is followed in a straight line to the face", "every interface is clean and at 0 K; the search lets the outer 3 to 4 Å of each crystal mix, which for a reactive metal can take up most or all of the contact, as that may be only 11 Å thick", "the search is short and can miss the lowest arrangement, and the barriers have no image lowering or band bending", "the k-mesh is shifted to leave out the zone's centre, so states at a band's very edge aren't sampled; a negative barrier means that the Fermi level lies in the band, and its size is rough", "VASP supplied the band edges' small steps from the k-mesh to the true extrema, and the spin–orbit shift", "the search could add or remove outer atoms, so the element that meets the contact needn't be the one that usually ends this face"], "electron_barrier_eV": 1.42, "hole_barrier_eV": 1.49, "hse06_band_gap_eV": 2.91, "interface_energy_J_per_m2": 1.55, "interface_energy_with_no_reservoir_J_per_m2": 1.94, "values_are": "means over the cells", "cells_without_a_result": 0, "barrier_standard_error_eV": 0.19, "barrier_standard_error_is": "from the 0.27 eV by which such a contact's cells usually scatter", "chemical_potentials_against_the_elements_eV": {"Si": -0.36, "C": -0.36, "Mo": -0.11, "Ni": -0.04}, "cells": [{"contact_face": "(011)", "contact_strains_percent": [5.9, -3.1], "area_angstrom2": 57.4, "formula": "C63Mo16Ni56Si71", "electron_barrier_eV": 1.41, "hole_barrier_eV": 1.5, "interface_energy_J_per_m2": 1.45, "rough_electron_barrier_at_the_opposite_face_eV": 1.16, "k_mesh": [4, 4, 1], "largest_force_eV_per_angstrom": 0.055, "relaxation_settled": true, "thickest_mixed_layer_angstrom": 0.8, "contact_atoms": 72, "contact_atoms_over_3.6_angstrom_from_the_semiconductors": 45, "structure_from_the_learned_potential": {"lattice_angstrom": [[6.153, 5.329, 0.0], [-7.692, 2.664, 0.0], [-5.545, -0.736, 39.335]], "species": ["Ni", "Ni", "Ni", "Mo", "Ni", "Mo", "Mo", "Mo", "Ni", "Ni", "Ni", "Ni", "Ni", "Ni", "Si", "Ni", "Ni", "Ni", "Si", "Si", "Si", "Si", "Si", "Si", "Si", "C", "C", "C", "C", "C", "C", "C", "Si", "Si", "Si", "Si", "Si", "Si", "Si", "C", "C", "C", "C", "C", "C", "C", "Si", "Si", "Si", "Si", "Si", "Si", "Si", "C", "C", "C", "C", "C", "C", "C", "Si", "Si", "Si", "Si", "Si", "Si", "Si", "C", "C", "C", "C", "C", "C", "C", "Si", "Si", "Si", "Si", "Si", "Si", "Si", "C", "C", "C", "C", "C", "C", "C", "Si", "Si", "Si", "Si", "Si", "Si", "Si", "C", "C", "C", "C", "C", "C", "C", "Si", "Si", "Si", "Si", "Si", "Si", "Si", "C", "C", "C", "C", "C", "C", "C", "Si", "Si", "Si", "Si", "Si", "Si", "Si", "C", "C", "C", "C", "C", "C", "C", "Si", "Si", "Si", "Si", "Si", "Si", "Si", "C", "C", "C", "C", "C", "C", "C", "Si", "Si", "Si", "Si", "Si", "Ni", "Si", "Si", "Ni", "Ni", "Ni", "Ni", "Ni", "Ni", "Ni", "Ni", "Ni", "Mo", "Ni", "Mo", "Mo", "Mo", "Ni", "Ni", "Ni", "Ni", "Ni", "Ni", "Ni", "Ni", "Ni", "Ni", "Ni", "Ni", "Mo", "Mo", "Mo", "Mo", "Ni", "Ni", "Ni", "Ni", "Ni", "Ni", "Ni", "Ni", "Ni", "Ni", "Ni", "Ni", "Mo", "Mo", "Mo", "Mo", "Ni", "Ni", "Ni", "Ni", "Ni", "Ni", "Ni", "Ni"], "cartesian_positions_angstrom": [[-3.606, 3.708, -15.09], [0.252, 2.427, -15.11], [-0.695, 5.846, -14.515], [5.576, 5.359, -14.621], [3.136, 4.521, -14.395], [1.717, 6.662, -14.286], [2.282, 2.115, -13.548], [-1.504, 3.498, -13.529], [-2.982, 5.493, -13.482], [0.9, 4.204, -13.316], [-6.257, 2.415, -12.853], [-2.405, 1.172, -12.827], [-0.012, 1.764, -12.726], [-3.821, 3.195, -12.542], [5.279, 4.767, -12.373], [-0.909, 5.55, -12.164], [3.06, 3.908, -11.941], [1.525, 6.162, -11.886], [-4.639, 4.42, -10.545], [-3.044, 1.767, -10.467], [-0.015, 1.776, -10.462], [-0.013, 7.13, -10.426], [-1.533, 4.408, -10.387], [1.469, 4.441, -10.381], [4.626, 4.479, -10.19], [-3.091, 3.552, -9.83], [3.055, 3.536, -9.793], [-6.16, 3.571, -9.8], [-0.014, 3.528, -9.743], [1.538, 6.23, -9.751], [-1.523, 6.2, -9.725], [-1.537, 0.933, -9.692], [-3.087, 3.555, -7.903], [-6.151, 3.557, -7.9], [1.543, 6.22, -7.878], [3.067, 3.547, -7.877], [-0.002, 3.547, -7.86], [-1.52, 6.206, -7.842], [-1.538, 0.911, -7.834], [-3.082, 5.327, -7.265], [-4.615, 2.668, -7.265], [1.539, 2.659, -7.253], [3.075, 5.325, -7.252], [-7.683, 2.669, -7.247], [-1.549, 2.685, -7.238], [0.015, 5.324, -7.24], [-4.614, 2.667, -5.36], [-3.079, 5.328, -5.356], [-1.542, 2.673, -5.346], [0.007, 5.328, -5.346], [0.005, 0.002, -5.351], [1.54, 2.662, -5.352], [3.076, 5.328, -5.352], [-6.15, 3.552, -4.721], [3.076, 3.552, -4.722], [-3.08, 3.556, -4.72], [-1.538, 6.216, -4.724], [-1.538, 0.89, -4.723], [0.002, 3.552, -4.719], [1.542, 6.22, -4.721], [-6.153, 3.553, -2.831], [3.077, 3.553, -2.831], [-3.077, 3.553, -2.831], [-1.538, 6.217, -2.831], [-1.538, 0.888, -2.831], [0.0, 3.553, -2.831], [1.538, 6.217, -2.831], [0.0, 1.776, -2.204], [1.538, 4.441, -2.204], [-4.615, 4.441, -2.204], [4.615, 4.441, -2.204], [-3.077, 1.776, -2.204], [-1.538, 4.441, -2.204], [0.0, 7.105, -2.204], [0.0, 1.776, -0.317], [1.538, 4.441, -0.317], [-4.615, 4.441, -0.317], [4.615, 4.441, -0.317], [-3.077, 1.776, -0.317], [-1.538, 4.441, -0.317], [0.0, 7.105, -0.317], [-4.615, 2.664, 0.307], [-3.077, 5.329, 0.307], [-1.538, 2.664, 0.307], [0.0, 5.329, 0.307], [0.0, 0.0, 0.307], [1.538, 2.664, 0.307], [3.077, 5.329, 0.307], [-4.615, 2.664, 2.2], [-3.077, 5.329, 2.2], [-1.538, 2.664, 2.2], [0.0, 5.329, 2.2], [0.0, 0.0, 2.2], [1.538, 2.664, 2.2], [3.077, 5.329, 2.2], [0.0, 1.776, 2.831], [1.538, 4.441, 2.831], [-4.615, 4.441, 2.831], [4.615, 4.441, 2.831], [-3.077, 1.776, 2.831], [-1.538, 4.441, 2.831], [0.0, 7.105, 2.831], [-0.005, 1.774, 4.719], [1.541, 4.437, 4.72], [-4.616, 4.441, 4.723], [4.616, 4.438, 4.721], [-3.077, 1.772, 4.72], [-1.538, 4.442, 4.717], [0.004, 7.102, 4.72], [-6.16, 3.551, 5.342], [3.08, 3.555, 5.357], [-3.074, 3.551, 5.342], [-1.534, 6.218, 5.347], [-1.541, 0.882, 5.353], [-0.004, 3.552, 5.342], [1.542, 6.208, 5.35], [-0.006, 3.554, 7.227], [-6.166, 3.553, 7.227], [-3.076, 3.544, 7.227], [-1.528, 6.217, 7.236], [-1.546, 0.874, 7.246], [1.544, 6.208, 7.244], [3.086, 3.563, 7.253], [-4.627, 2.664, 7.817], [1.532, 2.674, 7.836], [-3.056, 5.323, 7.849], [-1.535, 2.644, 7.86], [0.002, 5.322, 7.869], [6.143, 5.326, 7.886], [3.08, 5.334, 7.922], [-4.646, 2.632, 9.695], [1.528, 2.68, 9.711], [-3.028, 5.312, 9.733], [-1.546, 2.625, 9.749], [0.025, 5.35, 9.778], [6.145, 5.327, 9.795], [3.059, 5.346, 9.876], [-3.09, 3.507, 10.283], [-6.166, 3.592, 10.308], [3.103, 3.507, 10.323], [-0.031, 3.545, 10.37], [1.512, 6.251, 10.42], [-1.504, 6.219, 10.427], [-1.522, 0.886, 10.525], [3.28, 3.026, 12.116], [-3.457, 3.311, 12.109], [-5.901, 3.712, 12.164], [-0.256, 3.522, 12.233], [-1.127, 6.268, 12.341], [1.181, 6.88, 12.414], [-1.382, 0.9, 12.514], [2.497, 5.202, 13.264], [-2.155, 4.461, 13.42], [4.606, 4.079, 13.444], [1.57, 2.942, 13.473], [0.224, 4.991, 13.76], [-7.115, 2.861, 13.782], [-2.989, 1.999, 13.896], [-0.672, 2.484, 14.26], [-4.547, 3.877, 14.376], [-1.534, 6.122, 15.168], [0.866, 6.886, 15.202], [2.198, 4.713, 15.345], [4.627, 5.606, 15.312], [-2.446, 3.662, 15.853], [1.379, 2.289, 15.895], [-3.852, 5.752, 16.02], [-0.062, 4.384, 16.121], [-7.113, 2.619, 16.673], [-3.284, 1.314, 16.728], [-0.871, 2.031, 16.888], [-4.706, 3.351, 16.876], [-1.806, 5.53, 17.517], [2.028, 4.128, 17.601], [4.444, 4.94, 17.672], [0.612, 6.271, 17.644], [1.2, 1.765, 18.339], [-2.641, 3.113, 18.328], [-4.058, 5.204, 18.499], [-0.229, 3.879, 18.533], [-1.169, 7.372, 19.142], [2.683, 6.043, 19.167], [-1.054, 1.482, 19.329], [-4.893, 2.82, 19.316], [-1.997, 4.963, 20.008], [1.842, 3.623, 20.017], [4.251, 4.357, 20.142], [0.419, 5.73, 20.103], [-2.819, 2.573, 20.781], [1.011, 1.234, 20.78], [-4.263, 4.63, 20.966], [-0.428, 3.294, 20.975], [-1.373, 6.81, 21.57], [2.497, 5.466, 21.58], [-5.086, 2.261, 21.748], [-1.261, 0.881, 21.767], [-2.199, 4.377, 22.481], [1.644, 3.046, 22.446], [4.066, 3.818, 22.576], [0.247, 5.232, 22.449], [-3.04, 1.969, 23.293], [-6.882, 3.29, 23.276], [-4.462, 4.023, 23.492], [-0.664, 2.616, 23.44], [2.335, 4.953, 24.005], [-1.569, 6.314, 24.003]]}, "structure_relaxed_in_r2scan": {"lattice_angstrom": [[6.153, 5.329, 0.0], [-7.692, 2.664, 0.0], [-5.513, -0.724, 39.326]], "species": ["Ni", "Ni", "Ni", "Mo", "Ni", "Mo", "Mo", "Mo", "Ni", "Ni", "Ni", "Ni", "Ni", "Ni", "Si", "Ni", "Ni", "Ni", "Si", "Si", "Si", "Si", "Si", "Si", "Si", "C", "C", "C", "C", "C", "C", "C", "Si", "Si", "Si", "Si", "Si", "Si", "Si", "C", "C", "C", "C", "C", "C", "C", "Si", "Si", "Si", "Si", "Si", "Si", "Si", "C", "C", "C", "C", "C", "C", "C", "Si", "Si", "Si", "Si", "Si", "Si", "Si", "C", "C", "C", "C", "C", "C", "C", "Si", "Si", "Si", "Si", "Si", "Si", "Si", "C", "C", "C", "C", "C", "C", "C", "Si", "Si", "Si", "Si", "Si", "Si", "Si", "C", "C", "C", "C", "C", "C", "C", "Si", "Si", "Si", "Si", "Si", "Si", "Si", "C", "C", "C", "C", "C", "C", "C", "Si", "Si", "Si", "Si", "Si", "Si", "Si", "C", "C", "C", "C", "C", "C", "C", "Si", "Si", "Si", "Si", "Si", "Si", "Si", "C", "C", "C", "C", "C", "C", "C", "Si", "Si", "Si", "Si", "Si", "Ni", "Si", "Si", "Ni", "Ni", "Ni", "Ni", "Ni", "Ni", "Ni", "Ni", "Ni", "Mo", "Ni", "Mo", "Mo", "Mo", "Ni", "Ni", "Ni", "Ni", "Ni", "Ni", "Ni", "Ni", "Ni", "Ni", "Ni", "Ni", "Mo", "Mo", "Mo", "Mo", "Ni", "Ni", "Ni", "Ni", "Ni", "Ni", "Ni", "Ni", "Ni", "Ni", "Ni", "Ni", "Mo", "Mo", "Mo", "Mo", "Ni", "Ni", "Ni", "Ni", "Ni", "Ni", "Ni", "Ni"], "cartesian_positions_angstrom": [[-3.643, 3.675, -15.112], [0.206, 2.406, -15.123], [-0.719, 5.823, -14.54], [5.545, 5.338, -14.627], [3.098, 4.507, -14.398], [1.681, 6.64, -14.299], [2.226, 2.063, -13.588], [-1.545, 3.446, -13.551], [-3.007, 5.468, -13.507], [0.877, 4.139, -13.331], [-6.303, 2.361, -12.861], [-2.434, 1.152, -12.865], [-0.035, 1.742, -12.728], [-3.876, 3.163, -12.585], [5.248, 4.712, -12.39], [-0.93, 5.46, -12.23], [3.043, 3.775, -11.914], [1.511, 6.128, -11.897], [-4.623, 4.404, -10.531], [-3.042, 1.773, -10.478], [-0.001, 1.794, -10.461], [-0.024, 7.134, -10.437], [-1.519, 4.432, -10.388], [1.48, 4.444, -10.359], [4.646, 4.481, -10.203], [-3.071, 3.556, -9.819], [3.07, 3.542, -9.793], [-6.153, 3.574, -9.796], [-0.006, 3.54, -9.734], [1.54, 6.241, -9.762], [-1.516, 6.211, -9.696], [-1.53, 0.934, -9.71], [-3.078, 3.557, -7.9], [-6.148, 3.56, -7.898], [1.544, 6.226, -7.883], [3.072, 3.55, -7.878], [0.004, 3.552, -7.856], [-1.516, 6.214, -7.829], [-1.533, 0.916, -7.844], [-3.078, 5.331, -7.257], [-4.61, 2.671, -7.262], [1.545, 2.664, -7.248], [3.079, 5.331, -7.257], [-7.682, 2.674, -7.241], [-1.542, 2.685, -7.233], [0.02, 5.329, -7.231], [-4.612, 2.668, -5.359], [-3.078, 5.328, -5.354], [-1.54, 2.673, -5.345], [0.01, 5.33, -5.344], [0.006, 0.006, -5.349], [1.542, 2.664, -5.351], [3.078, 5.33, -5.355], [-6.148, 3.554, -4.72], [3.078, 3.555, -4.722], [-3.078, 3.556, -4.719], [-1.537, 6.218, -4.724], [-1.537, 0.891, -4.722], [0.004, 3.553, -4.717], [1.544, 6.222, -4.72], [-6.153, 3.553, -2.831], [3.077, 3.553, -2.831], [-3.077, 3.553, -2.831], [-1.538, 6.217, -2.831], [-1.538, 0.888, -2.831], [0.0, 3.553, -2.831], [1.538, 6.217, -2.831], [0.0, 1.776, -2.204], [1.538, 4.441, -2.204], [-4.615, 4.441, -2.204], [4.615, 4.441, -2.204], [-3.077, 1.776, -2.204], [-1.538, 4.441, -2.204], [0.0, 7.105, -2.204], [0.0, 1.776, -0.317], [1.538, 4.441, -0.317], [-4.615, 4.441, -0.317], [4.615, 4.441, -0.317], [-3.077, 1.776, -0.317], [-1.538, 4.441, -0.317], [0.0, 7.105, -0.317], [-4.615, 2.664, 0.307], [-3.077, 5.329, 0.307], [-1.538, 2.664, 0.307], [0.0, 5.329, 0.307], [0.0, 0.0, 0.307], [1.538, 2.664, 0.307], [3.077, 5.329, 0.307], [-4.615, 2.664, 2.2], [-3.077, 5.329, 2.2], [-1.538, 2.664, 2.2], [0.0, 5.329, 2.2], [0.0, 0.0, 2.2], [1.538, 2.664, 2.2], [3.077, 5.329, 2.2], [0.0, 1.776, 2.831], [1.538, 4.441, 2.831], [-4.615, 4.441, 2.831], [4.615, 4.441, 2.831], [-3.077, 1.776, 2.831], [-1.538, 4.441, 2.831], [0.0, 7.105, 2.831], [-0.005, 1.778, 4.72], [1.539, 4.441, 4.721], [-4.615, 4.444, 4.724], [4.617, 4.443, 4.721], [-3.076, 1.775, 4.722], [-1.539, 4.445, 4.717], [0.003, 7.106, 4.72], [-6.161, 3.555, 5.341], [3.08, 3.559, 5.354], [-3.073, 3.553, 5.342], [-1.534, 6.222, 5.346], [-1.541, 0.886, 5.354], [-0.006, 3.555, 5.342], [1.542, 6.212, 5.351], [-0.008, 3.559, 7.228], [-6.166, 3.559, 7.226], [-3.074, 3.548, 7.228], [-1.528, 6.221, 7.235], [-1.544, 0.881, 7.249], [1.542, 6.214, 7.246], [3.086, 3.569, 7.249], [-4.627, 2.673, 7.818], [1.532, 2.681, 7.828], [-3.056, 5.327, 7.844], [-1.535, 2.65, 7.869], [-0.0, 5.327, 7.869], [6.143, 5.331, 7.883], [3.081, 5.341, 7.918], [-4.642, 2.64, 9.696], [1.529, 2.685, 9.699], [-3.033, 5.323, 9.724], [-1.547, 2.636, 9.765], [0.022, 5.364, 9.78], [6.148, 5.334, 9.794], [3.057, 5.358, 9.869], [-3.092, 3.52, 10.3], [-6.164, 3.603, 10.304], [3.098, 3.517, 10.314], [-0.022, 3.554, 10.379], [1.509, 6.263, 10.416], [-1.51, 6.228, 10.427], [-1.517, 0.891, 10.535], [3.269, 3.023, 12.089], [-3.487, 3.332, 12.118], [-5.9, 3.737, 12.156], [-0.17, 3.545, 12.228], [-1.181, 6.281, 12.333], [1.143, 6.907, 12.452], [-1.407, 0.856, 12.513], [2.452, 5.217, 13.258], [-2.167, 4.455, 13.437], [4.567, 4.057, 13.458], [1.61, 3.0, 13.496], [0.181, 5.038, 13.748], [-7.106, 2.856, 13.776], [-2.983, 1.976, 13.881], [-0.655, 2.482, 14.22], [-4.566, 3.838, 14.386], [-1.547, 6.121, 15.188], [0.858, 6.881, 15.21], [2.234, 4.719, 15.335], [4.682, 5.621, 15.308], [-2.442, 3.643, 15.838], [1.381, 2.283, 15.898], [-3.855, 5.708, 16.012], [-0.056, 4.354, 16.084], [-7.086, 2.63, 16.68], [-3.274, 1.314, 16.704], [-0.86, 2.034, 16.889], [-4.682, 3.366, 16.861], [-1.797, 5.518, 17.507], [2.045, 4.13, 17.573], [4.452, 4.93, 17.648], [0.617, 6.254, 17.64], [1.206, 1.77, 18.334], [-2.626, 3.11, 18.319], [-4.049, 5.188, 18.495], [-0.218, 3.873, 18.517], [-1.17, 7.353, 19.134], [2.681, 6.03, 19.149], [-1.058, 1.462, 19.304], [-4.902, 2.799, 19.289], [-1.996, 4.952, 19.984], [1.849, 3.612, 19.99], [4.253, 4.36, 20.126], [0.422, 5.722, 20.092], [-2.816, 2.553, 20.754], [1.007, 1.223, 20.749], [-4.266, 4.618, 20.966], [-0.433, 3.291, 20.967], [-1.373, 6.799, 21.557], [2.5, 5.47, 21.566], [-5.08, 2.259, 21.73], [-1.255, 0.868, 21.742], [-2.209, 4.367, 22.461], [1.623, 3.021, 22.41], [4.047, 3.785, 22.547], [0.246, 5.223, 22.428], [-3.039, 1.956, 23.259], [-6.887, 3.284, 23.231], [-4.475, 3.993, 23.488], [-0.673, 2.61, 23.432], [2.329, 4.914, 23.971], [-1.582, 6.284, 23.962]]}}, {"contact_face": "(010)", "contact_strains_percent": [4.4, -4.8], "area_angstrom2": 73.8, "formula": "C72Mo24Ni80Si80", "electron_barrier_eV": 1.43, "hole_barrier_eV": 1.48, "interface_energy_J_per_m2": 1.66, "rough_electron_barrier_at_the_opposite_face_eV": 1.34, "k_mesh": [4, 4, 1], "largest_force_eV_per_angstrom": 0.084, "relaxation_settled": true, "thickest_mixed_layer_angstrom": 0.1, "contact_atoms": 104, "contact_atoms_over_3.6_angstrom_from_the_semiconductors": 72, "structure_from_the_learned_potential": {"lattice_angstrom": [[9.23, 0.0, 0.0], [4.615, 7.993, 0.0], [-0.324, -0.407, 38.07]], "species": ["Ni", "Ni", "Ni", "Ni", "Ni", "Ni", "Ni", "Ni", "Mo", "Ni", "Mo", "Mo", "Mo", "Ni", "Ni", "Ni", "Ni", "Ni", "Ni", "Ni", "Ni", "Ni", "Ni", "Ni", "Si", "Si", "Si", "Si", "Si", "Si", "Si", "Si", "Si", "C", "C", "C", "C", "C", "C", "C", "C", "C", "Si", "Si", "Si", "Si", "Si", "Si", "Si", "Si", "Si", "C", "C", "C", "C", "C", "C", "C", "C", "C", "Si", "Si", "Si", "Si", "Si", "Si", "Si", "Si", "Si", "C", "C", "C", "C", "C", "C", "C", "C", "C", "Si", "Si", "Si", "Si", "Si", "Si", "Si", "Si", "Si", "C", "C", "C", "C", "C", "C", "C", "C", "C", "Si", "Si", "Si", "Si", "Si", "Si", "Si", "Si", "Si", "C", "C", "C", "C", "C", "C", "C", "C", "C", "Si", "Si", "Si", "Si", "Si", "Si", "Si", "Si", "Si", "C", "C", "C", "C", "C", "C", "C", "C", "C", "Si", "Si", "Si", "Si", "Si", "Si", "Si", "Si", "Si", "C", "C", "C", "C", "C", "C", "C", "C", "C", "Si", "Si", "Si", "Si", "Si", "Si", "Si", "Si", "Si", "C", "C", "C", "C", "C", "C", "C", "C", "C", "Si", "Si", "Si", "Ni", "Si", "Si", "Si", "Si", "Si", "Ni", "Ni", "Ni", "Ni", "Ni", "Ni", "Ni", "Mo", "Mo", "Mo", "Ni", "Ni", "Ni", "Ni", "Mo", "Ni", "Ni", "Ni", "Ni", "Ni", "Ni", "Ni", "Ni", "Ni", "Ni", "Ni", "Ni", "Mo", "Mo", "Mo", "Mo", "Ni", "Ni", "Ni", "Ni", "Ni", "Ni", "Ni", "Ni", "Mo", "Mo", "Mo", "Mo", "Ni", "Ni", "Ni", "Ni", "Ni", "Ni", "Ni", "Ni", "Ni", "Ni", "Ni", "Ni", "Ni", "Ni", "Ni", "Ni", "Mo", "Mo", "Mo", "Mo", "Ni", "Ni", "Ni", "Ni", "Ni", "Ni", "Ni", "Ni", "Mo", "Mo", "Mo", "Mo", "Ni", "Ni", "Ni", "Ni"], "cartesian_positions_angstrom": [[8.912, 1.447, -14.831], [10.118, 7.439, -14.776], [12.539, 7.216, -14.787], [6.62, 5.495, -14.718], [9.063, 5.249, -14.672], [3.129, 3.498, -14.578], [2.101, 1.262, -14.556], [5.575, 3.285, -14.536], [7.948, 7.308, -13.424], [5.437, 7.472, -13.412], [6.663, 1.314, -13.412], [10.158, 3.263, -13.379], [4.434, 5.261, -13.354], [7.739, 3.596, -13.34], [11.207, 5.504, -13.374], [4.186, 1.637, -13.17], [8.871, 1.463, -12.525], [12.475, 7.308, -12.478], [10.101, 7.465, -12.381], [6.636, 5.612, -12.295], [9.076, 5.273, -12.231], [1.961, 1.136, -12.08], [5.712, 3.331, -12.049], [3.037, 3.546, -11.99], [6.163, 1.689, -10.486], [6.179, 7.051, -10.468], [10.694, 4.478, -10.466], [4.606, 4.512, -10.434], [7.705, 4.496, -10.44], [9.2, 1.778, -10.393], [3.162, 1.786, -10.366], [9.242, 7.066, -10.353], [12.286, 7.124, -10.337], [6.157, 3.543, -9.86], [1.554, 0.876, -9.84], [3.068, 3.586, -9.811], [9.211, 3.548, -9.768], [4.62, 6.246, -9.757], [4.638, 0.872, -9.739], [7.68, 0.898, -9.705], [7.694, 6.233, -9.692], [10.782, 6.2, -9.697], [6.147, 3.544, -7.924], [1.549, 0.884, -7.904], [3.07, 3.569, -7.897], [9.222, 3.56, -7.878], [4.623, 6.223, -7.87], [4.624, 0.883, -7.86], [7.684, 0.897, -7.846], [7.69, 6.22, -7.837], [10.77, 6.208, -7.837], [1.539, 2.663, -7.281], [4.611, 2.672, -7.278], [6.15, 5.315, -7.258], [0.01, 0.008, -7.258], [7.681, 2.677, -7.255], [3.075, 0.009, -7.243], [3.087, 5.328, -7.243], [9.229, 5.324, -7.227], [10.769, 7.99, -7.224], [0.007, 0.004, -5.356], [1.54, 2.664, -5.367], [3.082, 5.328, -5.349], [3.076, 0.005, -5.349], [4.616, 2.67, -5.366], [6.152, 5.323, -5.357], [6.155, 0.0, -5.34], [7.688, 2.671, -5.356], [9.231, 5.326, -5.342], [7.696, 0.891, -4.722], [9.232, 3.548, -4.723], [10.771, 6.215, -4.715], [1.539, 0.893, -4.721], [3.077, 3.55, -4.726], [4.618, 6.219, -4.722], [4.615, 0.894, -4.722], [6.15, 3.552, -4.72], [7.689, 6.217, -4.721], [7.692, 0.888, -2.831], [9.23, 3.553, -2.831], [10.768, 6.217, -2.831], [1.538, 0.888, -2.831], [3.077, 3.553, -2.831], [4.615, 6.217, -2.831], [4.615, 0.888, -2.831], [6.153, 3.553, -2.831], [7.692, 6.217, -2.831], [6.153, 1.776, -2.204], [7.692, 4.441, -2.204], [9.23, 7.105, -2.204], [9.23, 1.776, -2.204], [10.768, 4.441, -2.204], [12.307, 7.105, -2.204], [3.077, 1.776, -2.204], [4.615, 4.441, -2.204], [6.153, 7.105, -2.204], [6.153, 1.776, -0.317], [7.692, 4.441, -0.317], [9.23, 7.105, -0.317], [9.23, 1.776, -0.317], [10.768, 4.441, -0.317], [12.307, 7.105, -0.317], [3.077, 1.776, -0.317], [4.615, 4.441, -0.317], [6.153, 7.105, -0.317], [0.0, 0.0, 0.307], [1.538, 2.664, 0.307], [3.077, 5.329, 0.307], [3.077, 0.0, 0.307], [4.615, 2.664, 0.307], [6.153, 5.329, 0.307], [6.153, 0.0, 0.307], [7.692, 2.664, 0.307], [9.23, 5.329, 0.307], [0.0, 0.0, 2.2], [1.538, 2.664, 2.2], [3.077, 5.329, 2.2], [3.077, 0.0, 2.2], [4.615, 2.664, 2.2], [6.153, 5.329, 2.2], [6.153, 0.0, 2.2], [7.692, 2.664, 2.2], [9.23, 5.329, 2.2], [6.153, 1.776, 2.831], [7.692, 4.441, 2.831], [9.23, 7.105, 2.831], [9.23, 1.776, 2.831], [10.768, 4.441, 2.831], [12.307, 7.105, 2.831], [3.077, 1.776, 2.831], [4.615, 4.441, 2.831], [6.153, 7.105, 2.831], [6.15, 1.776, 4.722], [7.684, 4.437, 4.71], [9.24, 7.094, 4.723], [9.238, 1.772, 4.719], [10.77, 4.446, 4.725], [12.308, 7.117, 4.721], [3.078, 1.77, 4.723], [4.602, 4.439, 4.715], [6.157, 7.098, 4.719], [7.695, 0.906, 5.363], [9.225, 3.549, 5.328], [10.788, 6.223, 5.38], [1.548, 0.881, 5.365], [3.064, 3.544, 5.365], [4.606, 6.217, 5.321], [4.615, 0.872, 5.35], [6.14, 3.554, 5.335], [7.701, 6.209, 5.337], [9.214, 3.554, 7.198], [4.632, 6.198, 7.197], [6.118, 3.592, 7.226], [4.615, 0.852, 7.237], [7.683, 6.188, 7.228], [7.7, 0.929, 7.262], [1.554, 0.869, 7.266], [3.049, 3.532, 7.267], [10.82, 6.226, 7.295], [-0.003, -0.012, 7.811], [6.142, 5.349, 7.819], [9.265, 5.322, 7.811], [4.596, 2.629, 7.814], [7.653, 2.734, 7.872], [10.715, 2.652, 7.878], [6.182, 0.033, 7.892], [7.711, 7.946, 7.896], [3.12, 5.295, 7.906], [4.791, 7.677, 9.649], [9.377, 5.099, 9.657], [4.756, 2.418, 9.661], [5.926, 5.762, 9.745], [7.477, 3.041, 9.771], [10.418, 2.804, 9.782], [6.198, 0.382, 9.784], [7.601, 7.512, 9.789], [3.581, 5.166, 9.796], [8.478, 1.307, 10.869], [3.052, 3.186, 10.938], [9.555, 6.949, 10.936], [12.136, 6.956, 10.972], [1.744, 0.959, 10.977], [5.594, 3.825, 11.076], [7.751, 5.036, 11.084], [10.748, 5.015, 11.878], [4.113, 1.188, 11.898], [5.105, 7.123, 12.193], [6.47, 0.751, 12.199], [9.94, 2.764, 12.208], [7.522, 7.05, 12.242], [3.955, 4.993, 12.26], [7.481, 2.994, 12.384], [6.27, 5.104, 13.297], [2.843, 3.094, 13.388], [9.723, 7.066, 13.38], [8.629, 1.023, 13.437], [5.251, 2.881, 13.451], [8.708, 4.866, 13.443], [1.84, 0.886, 13.47], [12.139, 6.834, 13.464], [7.382, 3.176, 14.747], [10.866, 5.112, 14.598], [5.096, 7.14, 14.679], [3.966, 1.126, 14.616], [4.106, 4.866, 14.683], [7.555, 6.856, 14.669], [6.397, 0.864, 14.653], [9.88, 2.871, 14.665], [5.256, 2.843, 15.931], [8.731, 4.852, 15.917], [12.181, 6.843, 15.902], [1.814, 0.853, 15.917], [6.278, 5.085, 15.934], [9.743, 7.076, 15.906], [8.592, 1.088, 15.936], [2.828, 3.075, 15.925], [7.446, 3.063, 17.207], [10.912, 5.059, 17.123], [5.142, 7.063, 17.161], [3.987, 1.063, 17.16], [4.144, 4.784, 17.188], [7.609, 6.782, 17.171], [6.454, 0.784, 17.155], [9.92, 2.789, 17.175], [6.282, 5.073, 18.41], [9.751, 7.066, 18.378], [8.602, 1.074, 18.388], [2.827, 3.073, 18.414], [5.256, 2.846, 18.463], [8.731, 4.842, 18.433], [12.193, 6.831, 18.405], [1.814, 0.85, 18.448], [7.406, 3.13, 19.69], [10.87, 5.128, 19.644], [5.106, 7.127, 19.653], [3.95, 1.127, 19.707], [4.1, 4.848, 19.695], [7.57, 6.856, 19.66], [6.407, 0.858, 19.639], [9.883, 2.859, 19.676], [5.267, 2.825, 20.954], [8.734, 4.838, 20.897], [12.185, 6.845, 20.845], [1.818, 0.842, 20.938], [6.29, 5.068, 20.916], [9.745, 7.079, 20.885], [8.59, 1.087, 20.861], [2.837, 3.055, 20.978], [7.447, 3.06, 22.212], [10.922, 5.041, 22.16], [5.154, 7.051, 22.149], [3.98, 1.069, 22.295], [4.155, 4.759, 22.207], [7.624, 6.788, 22.168], [6.434, 0.797, 22.138], [9.922, 2.78, 22.194]]}, "structure_relaxed_in_r2scan": {"lattice_angstrom": [[9.23, 0.0, 0.0], [4.615, 7.993, 0.0], [-0.327, -0.389, 38.066]], "species": ["Ni", "Ni", "Ni", "Ni", "Ni", "Ni", "Ni", "Ni", "Mo", "Ni", "Mo", "Mo", "Mo", "Ni", "Ni", "Ni", "Ni", "Ni", "Ni", "Ni", "Ni", "Ni", "Ni", "Ni", "Si", "Si", "Si", "Si", "Si", "Si", "Si", "Si", "Si", "C", "C", "C", "C", "C", "C", "C", "C", "C", "Si", "Si", "Si", "Si", "Si", "Si", "Si", "Si", "Si", "C", "C", "C", "C", "C", "C", "C", "C", "C", "Si", "Si", "Si", "Si", "Si", "Si", "Si", "Si", "Si", "C", "C", "C", "C", "C", "C", "C", "C", "C", "Si", "Si", "Si", "Si", "Si", "Si", "Si", "Si", "Si", "C", "C", "C", "C", "C", "C", "C", "C", "C", "Si", "Si", "Si", "Si", "Si", "Si", "Si", "Si", "Si", "C", "C", "C", "C", "C", "C", "C", "C", "C", "Si", "Si", "Si", "Si", "Si", "Si", "Si", "Si", "Si", "C", "C", "C", "C", "C", "C", "C", "C", "C", "Si", "Si", "Si", "Si", "Si", "Si", "Si", "Si", "Si", "C", "C", "C", "C", "C", "C", "C", "C", "C", "Si", "Si", "Si", "Si", "Si", "Si", "Si", "Si", "Si", "C", "C", "C", "C", "C", "C", "C", "C", "C", "Si", "Si", "Si", "Ni", "Si", "Si", "Si", "Si", "Si", "Ni", "Ni", "Ni", "Ni", "Ni", "Ni", "Ni", "Mo", "Mo", "Mo", "Ni", "Ni", "Ni", "Ni", "Mo", "Ni", "Ni", "Ni", "Ni", "Ni", "Ni", "Ni", "Ni", "Ni", "Ni", "Ni", "Ni", "Mo", "Mo", "Mo", "Mo", "Ni", "Ni", "Ni", "Ni", "Ni", "Ni", "Ni", "Ni", "Mo", "Mo", "Mo", "Mo", "Ni", "Ni", "Ni", "Ni", "Ni", "Ni", "Ni", "Ni", "Ni", "Ni", "Ni", "Ni", "Ni", "Ni", "Ni", "Ni", "Mo", "Mo", "Mo", "Mo", "Ni", "Ni", "Ni", "Ni", "Ni", "Ni", "Ni", "Ni", "Mo", "Mo", "Mo", "Mo", "Ni", "Ni", "Ni", "Ni"], "cartesian_positions_angstrom": [[8.906, 1.442, -14.832], [10.12, 7.423, -14.79], [12.536, 7.2, -14.799], [6.626, 5.487, -14.732], [9.071, 5.238, -14.695], [3.126, 3.478, -14.576], [2.097, 1.251, -14.566], [5.571, 3.285, -14.54], [7.929, 7.31, -13.434], [5.429, 7.452, -13.43], [6.657, 1.321, -13.468], [10.143, 3.265, -13.385], [4.433, 5.255, -13.375], [7.748, 3.593, -13.345], [11.212, 5.485, -13.394], [4.176, 1.628, -13.159], [8.865, 1.459, -12.508], [12.451, 7.312, -12.496], [10.092, 7.5, -12.39], [6.623, 5.605, -12.293], [9.083, 5.305, -12.259], [1.952, 1.102, -12.069], [5.732, 3.305, -12.034], [3.034, 3.552, -11.993], [6.159, 1.689, -10.466], [6.192, 7.041, -10.459], [10.687, 4.481, -10.468], [4.611, 4.515, -10.439], [7.723, 4.513, -10.443], [9.209, 1.787, -10.378], [3.157, 1.778, -10.349], [9.238, 7.065, -10.374], [12.275, 7.136, -10.346], [6.166, 3.552, -9.862], [1.555, 0.872, -9.832], [3.07, 3.582, -9.814], [9.215, 3.549, -9.751], [4.613, 6.248, -9.763], [4.637, 0.871, -9.729], [7.681, 0.905, -9.7], [7.701, 6.24, -9.67], [10.781, 6.201, -9.697], [6.151, 3.549, -7.921], [1.551, 0.88, -7.9], [3.071, 3.569, -7.899], [9.22, 3.561, -7.872], [4.618, 6.224, -7.875], [4.624, 0.883, -7.856], [7.684, 0.9, -7.844], [7.695, 6.223, -7.827], [10.772, 6.209, -7.84], [1.54, 2.663, -7.276], [4.612, 2.674, -7.275], [6.148, 5.32, -7.253], [0.009, 0.008, -7.252], [7.68, 2.678, -7.244], [3.076, 0.011, -7.23], [3.086, 5.328, -7.239], [9.233, 5.326, -7.218], [10.77, 7.991, -7.221], [0.006, 0.003, -5.354], [1.54, 2.663, -5.363], [3.081, 5.327, -5.349], [3.075, 0.006, -5.344], [4.615, 2.671, -5.364], [6.149, 5.323, -5.355], [6.152, -0.0, -5.34], [7.686, 2.672, -5.351], [9.231, 5.328, -5.34], [7.694, 0.891, -4.721], [9.231, 3.55, -4.72], [10.772, 6.216, -4.713], [1.539, 0.892, -4.719], [3.076, 3.551, -4.724], [4.616, 6.22, -4.721], [4.615, 0.895, -4.719], [6.15, 3.553, -4.717], [7.689, 6.218, -4.718], [7.692, 0.888, -2.831], [9.23, 3.553, -2.831], [10.768, 6.217, -2.831], [1.538, 0.888, -2.831], [3.077, 3.553, -2.831], [4.615, 6.217, -2.831], [4.615, 0.888, -2.831], [6.153, 3.553, -2.831], [7.692, 6.217, -2.831], [6.153, 1.776, -2.204], [7.692, 4.441, -2.204], [9.23, 7.105, -2.204], [9.23, 1.776, -2.204], [10.768, 4.441, -2.204], [12.307, 7.105, -2.204], [3.077, 1.776, -2.204], [4.615, 4.441, -2.204], [6.153, 7.105, -2.204], [6.153, 1.776, -0.317], [7.692, 4.441, -0.317], [9.23, 7.105, -0.317], [9.23, 1.776, -0.317], [10.768, 4.441, -0.317], [12.307, 7.105, -0.317], [3.077, 1.776, -0.317], [4.615, 4.441, -0.317], [6.153, 7.105, -0.317], [0.0, 0.0, 0.307], [1.538, 2.664, 0.307], [3.077, 5.329, 0.307], [3.077, 0.0, 0.307], [4.615, 2.664, 0.307], [6.153, 5.329, 0.307], [6.153, 0.0, 0.307], [7.692, 2.664, 0.307], [9.23, 5.329, 0.307], [0.0, 0.0, 2.2], [1.538, 2.664, 2.2], [3.077, 5.329, 2.2], [3.077, 0.0, 2.2], [4.615, 2.664, 2.2], [6.153, 5.329, 2.2], [6.153, 0.0, 2.2], [7.692, 2.664, 2.2], [9.23, 5.329, 2.2], [6.153, 1.776, 2.831], [7.692, 4.441, 2.831], [9.23, 7.105, 2.831], [9.23, 1.776, 2.831], [10.768, 4.441, 2.831], [12.307, 7.105, 2.831], [3.077, 1.776, 2.831], [4.615, 4.441, 2.831], [6.153, 7.105, 2.831], [6.152, 1.776, 4.723], [7.683, 4.441, 4.709], [9.24, 7.097, 4.722], [9.235, 1.772, 4.721], [10.772, 4.447, 4.729], [12.307, 7.116, 4.723], [3.076, 1.77, 4.727], [4.602, 4.442, 4.715], [6.157, 7.101, 4.719], [7.694, 0.904, 5.366], [9.223, 3.55, 5.323], [10.786, 6.225, 5.38], [1.545, 0.883, 5.366], [3.066, 3.545, 5.367], [4.605, 6.22, 5.317], [4.615, 0.874, 5.347], [6.139, 3.555, 5.328], [7.702, 6.212, 5.331], [9.214, 3.56, 7.192], [4.631, 6.203, 7.197], [6.121, 3.591, 7.214], [4.617, 0.855, 7.233], [7.685, 6.196, 7.222], [7.699, 0.932, 7.268], [1.55, 0.867, 7.269], [3.052, 3.537, 7.272], [10.819, 6.226, 7.299], [-0.006, -0.01, 7.825], [6.145, 5.351, 7.788], [9.265, 5.324, 7.815], [4.6, 2.628, 7.818], [7.653, 2.741, 7.866], [10.712, 2.655, 7.88], [6.181, 0.037, 7.9], [7.711, 7.951, 7.892], [3.121, 5.301, 7.904], [4.806, 7.658, 9.66], [9.346, 5.065, 9.652], [4.781, 2.43, 9.656], [5.933, 5.746, 9.722], [7.495, 3.041, 9.759], [10.401, 2.799, 9.769], [6.202, 0.39, 9.784], [7.572, 7.511, 9.772], [3.594, 5.192, 9.782], [8.475, 1.29, 10.868], [3.054, 3.188, 10.921], [9.542, 6.939, 10.924], [12.104, 6.949, 10.98], [1.755, 0.979, 10.98], [5.573, 3.856, 11.069], [7.728, 5.078, 11.08], [10.76, 4.986, 11.843], [4.125, 1.162, 11.861], [5.111, 7.106, 12.187], [6.475, 0.74, 12.209], [9.945, 2.75, 12.214], [7.528, 7.055, 12.268], [3.948, 4.985, 12.279], [7.473, 3.014, 12.361], [6.265, 5.112, 13.355], [2.844, 3.101, 13.402], [9.715, 7.071, 13.394], [8.623, 1.032, 13.429], [5.25, 2.857, 13.415], [8.73, 4.857, 13.41], [1.849, 0.892, 13.472], [12.129, 6.827, 13.471], [7.401, 3.143, 14.744], [10.873, 5.107, 14.615], [5.085, 7.16, 14.677], [3.969, 1.116, 14.629], [4.101, 4.872, 14.687], [7.556, 6.866, 14.674], [6.408, 0.863, 14.641], [9.878, 2.864, 14.652], [5.255, 2.85, 15.938], [8.728, 4.856, 15.924], [12.185, 6.841, 15.927], [1.814, 0.848, 15.944], [6.277, 5.092, 15.914], [9.745, 7.087, 15.907], [8.586, 1.098, 15.932], [2.82, 3.077, 15.926], [7.445, 3.062, 17.202], [10.909, 5.055, 17.117], [5.145, 7.058, 17.157], [3.99, 1.067, 17.157], [4.146, 4.792, 17.189], [7.604, 6.785, 17.173], [6.451, 0.794, 17.162], [9.91, 2.795, 17.181], [6.284, 5.077, 18.412], [9.749, 7.067, 18.387], [8.6, 1.073, 18.387], [2.826, 3.079, 18.423], [5.26, 2.841, 18.447], [8.734, 4.837, 18.418], [12.194, 6.826, 18.399], [1.815, 0.844, 18.44], [7.408, 3.124, 19.679], [10.876, 5.12, 19.634], [5.111, 7.121, 19.646], [3.95, 1.128, 19.696], [4.102, 4.849, 19.689], [7.572, 6.858, 19.65], [6.407, 0.859, 19.622], [9.88, 2.858, 19.666], [5.273, 2.815, 20.959], [8.739, 4.828, 20.89], [12.193, 6.835, 20.844], [1.824, 0.832, 20.944], [6.295, 5.068, 20.894], [9.747, 7.077, 20.869], [8.591, 1.082, 20.849], [2.835, 3.053, 20.951], [7.448, 3.063, 22.219], [10.924, 5.029, 22.15], [5.158, 7.046, 22.152], [3.976, 1.073, 22.315], [4.15, 4.755, 22.18], [7.632, 6.798, 22.139], [6.426, 0.805, 22.1], [9.922, 2.78, 22.17]]}}], "notes_on_the_results": {"notes": ["the search could add or remove atoms at the chemical potentials given, as if from a reservoir, and the interface energy includes what that gained; had the two crystals been their only source, with pure elements left over, the same cells would give 1.94 J/m², or less if those elements reacted in turn"]}, "run_times": ["structure search with the learned potential PET-MAD, 2 runs (206 to 256 atoms): 839 to 1,353 s each on 16 vCPUs (AMD EPYC).", "r²SCAN relaxation in our DFT code, 2 runs (206 to 256 atoms): 229 to 403 s each on 16 vCPUs (Intel Xeon).", "r²SCAN single point in our DFT code (206 atoms): 3,191 s on 16 vCPUs (Intel Xeon).", "r²SCAN single point in our DFT code (256 atoms): 366 s on 60 vCPUs (Intel Xeon)."]}